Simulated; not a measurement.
{"material": "Hf0.5Zr0.5O2 with Ca on 3.12% of the cation sites and compensating vacancies on 1.56% of the O sites, as a (111) film at -3% biaxial strain", "series": ["Hf0.5Zr0.5O2 with 1 X on cation sites and 1 anion vacancy, in a cell of 32 formula units, as a (111) film at -3% strain: the element X changes", "Hf0.5Zr0.5O2 with 1 Ca on cation sites and 1 anion vacancy, in a cell of 32 formula units, as a (111) film: the strain changes", "Fluorite oxides with 1 Ca on cation sites and 1 anion vacancy, in a cell of 32 formula units, as a (111) film at -3% strain: the host changes"], "method": "Plane-wave PAW DFT in our DFT code, with static nuclei, in a neutral periodic cell of 32 formula units, Zr16Hf15CaO63. Structures were searched with the learned potential PET-MAD, which also proposed the steps, and relaxed on r²SCAN+rVV10's forces at the k-point (¼, ¼, ¼). Values in r²SCAN, PBEsol and LDA are each relaxed again in that functional, on its own lattice, and HSE06's are single points on the r²SCAN+rVV10 structures. Energies, gaps and charges are taken on four k-points that include Γ, after a search for lower electronic states, which also tries spin in the main method, and in the others if the gap is narrow. A gap is between the last filled and the first empty level there, a defect's included. The smooth cutoff is centred at 570 eV, or 510 eV in HSE06. The film is a bulk cell with no surfaces, whose plane is held at this strain from the same composition's stress-free polar phase (positive is tensile). It can stretch and shear out of that plane. The polar phase's long axis is a, its polar and spacer layers alternate along b, and its polar axis is c. Space groups are those of the pure oxides. The starting state was tested for a plateau by relaxing its atoms further, towards 0.001 eV/Å, and then its cell if they moved, and any fall of over 0.5 meV per formula unit was kept. The reversed states and any minimum on a route weren't tested so. The cations are in one fixed quasi-random arrangement. Coordinations are Hoppe's effective ones, with their weighted bond lengths. The dopants' and vacancies' sites aren't searched again in the reversed state, so it can differ in energy. Uniform reversal is a climbing elastic band on which the rows of anions along c are held in step, as is the ions' net shift along a and b. The atoms are otherwise free. A barrier is its top over the starting state. That top wasn't tested for a second unstable direction, so a lower way may lie beside it. The polarisation is half the charge that a reversal moves along c, by Berry phases. Those phases, and the images' and the reversed state's energies, are at (¼, ¼, ¼). The steepest slope is the field along c at which the band's own path would run downhill throughout. Nothing is relaxed in a field, so it only estimates the intrinsic coercive field. Real films switch by nuclei and moving walls, at lower fields. The free path holds no atoms, and its barrier depends on the cell's size. It was searched with PET-MAD, on which its way between the saddles rests. The other methods have only the saddle that is highest in the main one.", "known_errors": ["The checks against measurements give mean differences, for r²SCAN+rVV10 unless another method is named. Our marks were set beforehand. A value's is in brackets, and changes between compositions or stresses have to be within 50% of their size, with 80% going the right way.", "The polarisation by the tetragonal route, against spontaneous ones inferred from Y-doped HfO2 films: 12% off on 3 values (mark 20%). This met our marks.", "That polarisation, against √3 times the remanent one of (111) HfO2 films with Ce, Y or Zr: 2.1 times as large on 5 values (mark 20%); the changes are 46% off; 2 of 2 go the right way. This missed our marks. A remanent value counts only the part of a film that is polar and switches.", "The steepest slope of a uniform reversal's energy against its polarisation, on the route where it's least, against the coercive fields along c of (111) HfO2 films with Ce, Y or Zr: 7.7 times as large on 5 values (mark 50%). This missed our marks. Films switch by nuclei and moving walls.", "Barriers have no measured values. Other dopants weren't checked, nor the effects of vacancies or strain.", "VASP's r²SCAN+rVV10 differs by 4% on 22 barriers (of 74 meV per formula unit on average).", "In undoped crystals, on 24 barriers (of 106 meV per formula unit on average), the differences from the RPA are 5% for r²SCAN+rVV10, 7% for r²SCAN, 5% for PBEsol, 9% for LDA and 12% for HSE06.", "The free path is searched twice, the second time harder, and the lower sound one is kept. ", "Our DFT code warns that the Berry phases' mesh is coarse, but 2×2×4 k-points changed 15 polarisations by 0.3% at most.", "Another quasi-random arrangement of the dopants changed 48 uniform barriers by 11% on average, and 37 meV per formula unit at most."], "doubts": ["Some of these results are doubtful; see the notes after them."], "starting_state": {"r²SCAN+rVV10": {"a_b_c_A": [5.185, 4.999, 5.04], "angles_deg": [87.6, 87.8, 87.8], "volume_per_cation_site_A3": 32.58, "by_element": {"Ca": {"coordination": 6.1, "bond_A": 2.277, "bader_charge_e": 1.57}, "Hf": {"coordination": 6.7, "bond_A": 2.106, "bader_charge_e": 2.72}, "Zr": {"coordination": 6.7, "bond_A": 2.122, "bader_charge_e": 2.68}, "O": {"coordination": 3.4, "bond_A": 2.116, "bader_charge_e": -1.35}}, "mean_anion_shifts_from_fluorite_A": {"tetragonal_along_a": 0.335, "polar_along_c": 0.284, "antipolar_along_c": 0.278}, "mean_stress_in_the_plane_GPa": -12.6}, "gap_eV": {"r²SCAN+rVV10": 4.06, "HSE06": 5.21}}, "uniform_reversal": {"by the tetragonal structure": {"motion": "The threefold oxygens go back through their fluorite sites, and the same layers end polar.", "barrier_meV_per_formula_unit": {"r²SCAN+rVV10": 36.6, "r²SCAN": 33.5, "PBEsol": 32.9, "LDA": 32.0, "HSE06": 27.5}, "polarisation_uC_per_cm2": {"r²SCAN+rVV10": 51.9, "r²SCAN": 50.0, "PBEsol": 52.0, "LDA": 52.5}, "steepest_slope_as_a_field_there_and_back_MV_per_cm": {"r²SCAN+rVV10": [9.0, 7.2], "r²SCAN": [13.4, 11.5], "PBEsol": [10.4, 8.3], "LDA": [9.3, 6.4]}, "reversed_state's_energy_meV_per_formula_unit": {"r²SCAN+rVV10": 28.0, "r²SCAN": 27.2, "PBEsol": 26.0, "LDA": 26.1}, "r²SCAN+rVV10": {"band": "It began as a straight one by the undistorted tetragonal structure, since a band by way of the relaxed tetragonal minimum was higher.", "note": "A structure on the way lies below both polar states, so they're only metastable against it.", "polarisation_normal_to_the_film_uC_per_cm2": 31.3, "anions'_mean_travel_against_the_cations_A": 0.543, "effective_charge_of_an_anion_over_that_travel_e": -1.98, "images": {"charge_switched_uC_per_cm2": [0.0, 6.8, 14.4, 24.0, 35.7, 48.7, 52.7, 57.5, 67.7, 78.4, 86.8, 96.5, 103.8], "energy_meV_per_formula_unit": [0.0, 4.5, 14.0, 21.0, 14.7, -0.9, -5.5, -1.2, 17.0, 32.6, 36.6, 32.1, 28.0], "largest_force_left_eV_per_A": 0.06}}, "top": {"r²SCAN+rVV10": {"a_b_c_A": [5.21, 5.027, 5.064], "angles_deg": [87.0, 87.3, 87.3], "volume_per_cation_site_A3": 33.04, "by_element": {"Ca": {"coordination": 6.3, "bond_A": 2.257, "bader_charge_e": 1.56}, "Hf": {"coordination": 6.3, "bond_A": 2.101, "bader_charge_e": 2.72}, "Zr": {"coordination": 6.5, "bond_A": 2.124, "bader_charge_e": 2.69}, "O": {"coordination": 3.3, "bond_A": 2.116, "bader_charge_e": -1.35}}, "mean_anion_shifts_from_fluorite_A": {"tetragonal_along_a": 0.304, "polar_along_c": -0.166, "antipolar_along_c": -0.149}, "mean_stress_in_the_plane_GPa": -10.1}, "gap_eV": {"r²SCAN+rVV10": 4.17, "HSE06": 5.3}}}, "with the layers changing roles": {"motion": "The spacer layers turn polar as the polar ones turn into spacers. Halfway is the Pbcn structure, or the tetragonal one where the antipolar shift vanishes.", "barrier_meV_per_formula_unit": {"r²SCAN+rVV10": 35.0}, "polarisation_uC_per_cm2": {"r²SCAN+rVV10": 51.3}, "steepest_slope_as_a_field_there_and_back_MV_per_cm": {"r²SCAN+rVV10": [9.4, 6.1]}, "reversed_state's_energy_meV_per_formula_unit": {"r²SCAN+rVV10": 31.6}, "antipolar_shift_near_halfway_A": {"r²SCAN+rVV10": 0.03}, "r²SCAN+rVV10": {"note": "A structure on the way lies below both polar states, so they're only metastable against it.", "polarisation_normal_to_the_film_uC_per_cm2": 31.0, "anions'_mean_travel_against_the_cations_A": 0.536, "effective_charge_of_an_anion_over_that_travel_e": -1.98, "images": {"charge_switched_uC_per_cm2": [0.0, 10.5, 22.1, 34.0, 45.0, 52.4, 55.6, 57.3, 64.0, 72.1, 81.1, 89.4, 102.6], "energy_meV_per_formula_unit": [0.0, 8.3, 18.5, 14.4, 1.7, -5.2, -6.2, -4.7, 5.0, 20.3, 32.0, 35.0, 31.6], "largest_force_left_eV_per_A": 0.07}}, "top": {"r²SCAN+rVV10": {"a_b_c_A": [5.213, 5.018, 5.078], "angles_deg": [87.0, 87.1, 87.3], "volume_per_cation_site_A3": 33.08, "by_element": {"Ca": {"coordination": 6.0, "bond_A": 2.269, "bader_charge_e": 1.57}, "Hf": {"coordination": 6.4, "bond_A": 2.097, "bader_charge_e": 2.72}, "Zr": {"coordination": 6.4, "bond_A": 2.117, "bader_charge_e": 2.68}, "O": {"coordination": 3.3, "bond_A": 2.112, "bader_charge_e": -1.35}}, "mean_anion_shifts_from_fluorite_A": {"tetragonal_along_a": 0.32, "polar_along_c": -0.18, "antipolar_along_c": 0.192}, "mean_stress_in_the_plane_GPa": -11.1}, "gap_eV": {"r²SCAN+rVV10": 4.09, "HSE06": 5.23}}}, "across the cation planes": {"motion": "The threefold oxygens go on through a plane of cations, by the Pbcm structure. That moves charge the opposite way to the other two routes.", "barrier_meV_per_formula_unit": {"r²SCAN+rVV10": 123.5, "r²SCAN": 137.4, "PBEsol": 126.5, "LDA": 121.8, "HSE06": 152.8}, "polarisation_uC_per_cm2": {"r²SCAN+rVV10": 64.1, "r²SCAN": 65.9, "PBEsol": 64.7, "LDA": 64.9}, "steepest_slope_as_a_field_there_and_back_MV_per_cm": {"r²SCAN+rVV10": [15.0, 16.7], "r²SCAN": [16.0, 17.6], "PBEsol": [15.8, 18.0], "LDA": [15.7, 18.1]}, "reversed_state's_energy_meV_per_formula_unit": {"r²SCAN+rVV10": 2.1, "r²SCAN": 2.7, "PBEsol": 2.3, "LDA": 2.1}, "r²SCAN+rVV10": {"polarisation_normal_to_the_film_uC_per_cm2": 38.7, "anions'_mean_travel_against_the_cations_A": 0.66, "effective_charge_of_an_anion_over_that_travel_e": -2.01, "images": {"charge_switched_uC_per_cm2": [0.0, 7.4, 17.2, 31.0, 48.8, 69.4, 85.4, 99.9, 111.9, 121.1, 128.2], "energy_meV_per_formula_unit": [0.0, 5.6, 26.7, 67.3, 110.2, 123.8, 109.0, 67.2, 28.7, 7.9, 2.1], "largest_force_left_eV_per_A": 0.04}}, "top": {"r²SCAN+rVV10": {"a_b_c_A": [5.191, 4.959, 4.985], "angles_deg": [88.6, 88.3, 88.2], "volume_per_cation_site_A3": 32.04, "by_element": {"Ca": {"coordination": 5.8, "bond_A": 2.279, "bader_charge_e": 1.57}, "Hf": {"coordination": 6.2, "bond_A": 2.096, "bader_charge_e": 2.7}, "Zr": {"coordination": 6.3, "bond_A": 2.12, "bader_charge_e": 2.67}, "O": {"coordination": 3.1, "bond_A": 2.103, "bader_charge_e": -1.35}}, "mean_anion_shifts_from_fluorite_A": {"tetragonal_along_a": 0.385, "polar_along_c": 0.633, "antipolar_along_c": 0.631}, "mean_stress_in_the_plane_GPa": -9.5}, "gap_eV": {"r²SCAN+rVV10": 3.78, "HSE06": 4.92}}}}, "easiest_uniform_route": {"r²SCAN+rVV10": "with the layers changing roles or by the tetragonal structure (within 2 meV)"}, "lowest_free_path_found": {"search": "PET-MAD relaxed 14 paths, towards 3 reversed states. The one that was kept, by its r²SCAN+rVV10 top, began as the route across the cation planes, taken by single rows of oxygen. It has 4 high summits in PET-MAD, of which r²SCAN+rVV10 refined 1.", "barrier_meV_per_formula_unit": {"r²SCAN+rVV10": 22.8, "r²SCAN": 24.0, "PBEsol": 22.3, "LDA": 23.3, "HSE06": 25.8}, "PET-MAD": {"deepest_well_on_the_way_under_both_polar_states_meV_per_formula_unit": 21}, "r²SCAN+rVV10": {"barrier_eV_per_cell": 0.73, "barrier_over_the_lowest_uniform_one": 0.65, "rows_of_oxygen_at_the_top": {"under a fifth of the way": 7, "on their way": 1, "over four fifths of the way": 0}}, "top": {"r²SCAN+rVV10": {"a_b_c_A": [5.177, 5.004, 5.051], "angles_deg": [87.4, 87.8, 87.9], "volume_per_cation_site_A3": 32.64, "by_element": {"Ca": {"coordination": 6.1, "bond_A": 2.284, "bader_charge_e": 1.57}, "Hf": {"coordination": 6.5, "bond_A": 2.103, "bader_charge_e": 2.71}, "Zr": {"coordination": 6.6, "bond_A": 2.123, "bader_charge_e": 2.68}, "O": {"coordination": 3.3, "bond_A": 2.113, "bader_charge_e": -1.35}}, "mean_anion_shifts_from_fluorite_A": {"tetragonal_along_a": 0.336, "polar_along_c": 0.344, "antipolar_along_c": 0.344}, "mean_stress_in_the_plane_GPa": -11.3}, "gap_eV": {"r²SCAN+rVV10": 4.1, "HSE06": 5.26}}}, "changes": {"from": "Hf0.5Zr0.5O2 with Ca on 3.12% of the cation sites and compensating vacancies on 1.56% of the O sites, as a (111) film at 0% biaxial strain", "the barrier to uniform reversal by the tetragonal structure, in meV per formula unit": {"r²SCAN+rVV10": -12.9, "r²SCAN": -15.5, "PBEsol": -14.3, "LDA": -12.0, "HSE06": -20.0, "methods_agree_on_the_sign": "yes"}, "the barrier to uniform reversal with the layers changing roles, in meV per formula unit": {"r²SCAN+rVV10": -19.9}, "the barrier to uniform reversal across the cation planes, in meV per formula unit": {"r²SCAN+rVV10": -28.1, "r²SCAN": -25.0, "PBEsol": -26.2, "LDA": -31.3, "HSE06": -25.9, "methods_agree_on_the_sign": "yes"}, "the barrier on the lowest free path found, in meV per formula unit": {"r²SCAN+rVV10": -21.5, "r²SCAN": -20.6, "PBEsol": -20.0, "LDA": -14.2, "HSE06": -17.2, "methods_agree_on_the_sign": "yes", "note": "The two paths lead to different reversed states, by different routes, which the methods can rank differently."}, "the polarisation that reverses by the tetragonal structure, in μC/cm²": {"r²SCAN+rVV10": 3.1, "r²SCAN": 2.7, "PBEsol": 2.4, "LDA": 1.2, "methods_agree_on_the_sign": "yes"}, "the polarisation that reverses across the cation planes, in μC/cm²": {"r²SCAN+rVV10": -1.9, "r²SCAN": -1.2, "PBEsol": -1.0, "LDA": -0.9, "methods_agree_on_the_sign": "yes"}}, "r²SCAN+rVV10_structure_at_the_top_with_the_layers_changing_roles": {"cell_A": [[10.419, 0.242, 0.288], [0.228, 10.029, 0.288], [0.228, 0.242, 10.15]], "fractional_positions": {"Ca": "0.0100 0.9959 0.0258", "Hf": "0.0125 0.9967 0.5370; 0.9853 0.2620 0.7849; 0.0117 0.4851 0.5255; 0.9838 0.7659 0.2818; 0.2637 0.2590 0.5316; 0.2618 0.7640 0.5326; 0.4812 0.2534 0.2752; 0.4813 0.2594 0.7785; 0.5118 0.4924 0.0344; 0.5087 0.4870 0.5273; 0.4806 0.7598 0.2791; 0.7435 0.0217 0.7670; 0.7632 0.2625 0.0394; 0.7643 0.2679 0.5357; 0.7616 0.7504 0.0435", "Zr": "0.9827 0.2505 0.2742; 0.0119 0.4930 0.0387; 0.0067 0.7304 0.7513; 0.2330 0.9953 0.2809; 0.2416 0.0001 0.7805; 0.2641 0.2576 0.0387; 0.2394 0.5045 0.2793; 0.2412 0.4953 0.7874; 0.2648 0.7639 0.0334; 0.5196 0.9924 0.0249; 0.5090 0.9947 0.5296; 0.4851 0.7427 0.7632; 0.7427 0.0066 0.2794; 0.7407 0.5038 0.2871; 0.7426 0.5099 0.7881; 0.7597 0.7681 0.5379", "O": "0.1669 0.1107 0.1262; 0.0724 0.1018 0.3727; 0.1750 0.0966 0.6029; 0.0842 0.1051 0.8471; 0.1130 0.3654 0.1617; 0.1445 0.3675 0.4081; 0.1134 0.3605 0.6556; 0.1402 0.3563 0.9068; 0.1753 0.5980 0.1093; 0.0717 0.6038 0.3672; 0.1536 0.6145 0.6301; 0.0815 0.5959 0.8746; 0.1224 0.8534 0.1639; 0.1327 0.8604 0.4089; 0.1193 0.8668 0.6534; 0.1440 0.8555 0.8970; 0.4271 0.1513 0.1145; 0.3211 0.1544 0.3635; 0.4194 0.1502 0.6229; 0.3286 0.1497 0.8718; 0.3615 0.3902 0.1541; 0.3939 0.3897 0.4047; 0.3583 0.3896 0.6524; 0.3941 0.3934 0.9050; 0.4207 0.6473 0.1272; 0.3184 0.6553 0.3700; 0.4096 0.6414 0.6159; 0.3292 0.6469 0.8672; 0.3638 0.8958 0.1500; 0.3861 0.8921 0.4042; 0.3631 0.8859 0.6492; 0.4091 0.8827 0.8990; 0.6681 0.1019 0.1159; 0.5742 0.1025 0.3657; 0.6658 0.1092 0.6059; 0.5812 0.1102 0.8620; 0.6115 0.3595 0.1577; 0.6422 0.3663 0.4085; 0.6123 0.3662 0.6581; 0.6436 0.3715 0.9063; 0.6707 0.5932 0.1163; 0.5719 0.6041 0.3684; 0.6557 0.6153 0.6279; 0.5873 0.6200 0.8835; 0.6094 0.8529 0.1519; 0.6380 0.8639 0.4049; 0.6153 0.8732 0.6632; 0.6934 0.8927 0.9152; 0.9066 0.1521 0.1333; 0.8191 0.1565 0.3743; 0.9138 0.1489 0.6287; 0.8321 0.1490 0.8766; 0.8586 0.3938 0.1565; 0.8928 0.3910 0.4071; 0.8603 0.3942 0.6573; 0.8906 0.3955 0.9091; 0.9230 0.6495 0.1269; 0.8178 0.6588 0.3705; 0.9117 0.6426 0.6121; 0.8384 0.6672 0.8690; 0.8551 0.8828 0.1531; 0.8885 0.8974 0.4118; 0.8713 0.8876 0.6723"}}, "notes_on_the_results": {"doubts": ["In r²SCAN, the reversed state of the route with the layers changing roles relaxed to a structure nearer to the tetragonal phase. It ended 0.33 Å rms from the pure tetragonal phase, with 0 atoms over 0.7 Å from its sites, and 18% of the way to the polar phase.", "In PBEsol, the reversed state of the route with the layers changing roles relaxed to a structure nearer to the tetragonal phase. It ended 0.33 Å rms from the pure tetragonal phase, with 0 atoms over 0.7 Å from its sites, and 18% of the way to the polar phase.", "In LDA, the reversed state of the route with the layers changing roles relaxed to a structure nearer to the tetragonal phase. It ended 0.31 Å rms from the pure tetragonal phase, with 0 atoms over 0.7 Å from its sites, and 23% of the way to the polar phase.", "The structure found as the top of the route with the layers changing roles lies no higher than an end of its path in HSE06 (26.2 meV per formula unit), so it's no top there, and isn't given as a barrier."]}, "run_times": ["tighter r²SCAN+rVV10 relaxations of the phases in our DFT code, 5 runs (95 atoms): 61 to 121 s each on 8 vCPUs (AMD EPYC, Intel Xeon).", "one route's r²SCAN+rVV10 relaxations and elastic bands in our DFT code, with starts and steps from PET-MAD, 4 runs (95 atoms): 558 to 1,651 s each on 8 vCPUs (AMD EPYC, Intel Xeon).", "a search for paths with PET-MAD, and its r²SCAN+rVV10 saddles in our DFT code, 2 runs (95 atoms): 1,253 to 2,525 s each on 16 vCPUs (Intel Xeon).", "r²SCAN+rVV10 single points in our DFT code, with a search for lower electronic states and Bader charges (95 atoms): 3,158 s on 8 vCPUs (Intel Xeon).", "the phases, bands and saddle relaxed again in r²SCAN, in our DFT code, with steps from PET-MAD (95 atoms): 1,630 s on 8 vCPUs (AMD EPYC).", "tighter r²SCAN relaxations of the phases in our DFT code (95 atoms): 325 s on 8 vCPUs (Intel Xeon).", "r²SCAN single points in our DFT code, with a search for lower electronic states (95 atoms): 2,011 s on 8 vCPUs (Intel Xeon).", "the phases, bands and saddle relaxed again in PBEsol, in our DFT code, with steps from PET-MAD (95 atoms): 1,500 s on 8 vCPUs (Intel Xeon).", "tighter PBEsol relaxations of the phases in our DFT code (95 atoms): 169 s on 8 vCPUs (AMD EPYC).", "PBEsol single points in our DFT code, with a search for lower electronic states (95 atoms): 124 s on 8 vCPUs (AMD EPYC).", "the phases, bands and saddle relaxed again in LDA, in our DFT code, with steps from PET-MAD (95 atoms): 1,451 s on 8 vCPUs (AMD EPYC).", "tighter LDA relaxations of the phases in our DFT code (95 atoms): 164 s on 8 vCPUs (Intel Xeon).", "LDA single points in our DFT code, with a search for lower electronic states (95 atoms): 198 s on 8 vCPUs (Intel Xeon).", "HSE06 single points in our DFT code, with a search for lower electronic states (95 atoms): 4,765 s on 16 vCPUs (Intel Xeon).", "r²SCAN+rVV10 single points in our DFT code, with a search for lower electronic states and Berry phases (95 atoms): 3,639 s on 8 vCPUs (Intel Xeon).", "r²SCAN single points in our DFT code, with a search for lower electronic states and Berry phases (95 atoms): 1,114 s on 8 vCPUs (AMD EPYC).", "PBEsol single points in our DFT code, with a search for lower electronic states and Berry phases (95 atoms): 328 s on 8 vCPUs (AMD EPYC).", "LDA single points in our DFT code, with a search for lower electronic states and Berry phases (95 atoms): 445 s on 8 vCPUs (AMD EPYC).", "HSE06 single points in our DFT code, with a search for lower electronic states, 2 runs (95 atoms): 14 s each on one H100."]}